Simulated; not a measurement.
{"formula": "Sc3MgN", "space_group": "Pm", "property": "Bader charges", "method": {"name": "r²SCAN, with Bader's analysis of the density", "program": "our DFT code", "known_error": "In our tests on over 100 crystals, our DFT code's and VASP's mean charges of an element differed by 0.01 e in the median, and by about 0.3 e at most, in perchlorates, where our DFT code's match a calculation with all the electrons."}, "notes": ["Sites are numbered by element in the order of the structure's list, and are given only where an element's atoms differ by 0.05 e or more.", "A Bader charge is not an oxidation state: in a salt it's usually smaller, and in an alloy it also counts how the atoms share the space.", "Our own script averages the atoms' charges, and gives any maximum of the density on a bond between two like atoms of a non-metal or metalloid to those atoms.", "Electrons between the atoms, as in an electride, count as an atom's unless the density has a maximum there."], "caution": "The crystal's structure or ground state is in some doubt; see the notes after the results.", "values": {"mean_charges_e": {"Sc": 0.96, "Mg": -0.68, "N": -2.07}, "charges_of_unlike_sites_e": {"Sc1": 1.44, "Sc2": 0.22, "Sc3": 1.33, "Sc4": 0.44, "Sc5": 1.03, "Sc6": 1.3, "Mg1": -0.88, "Mg2": -0.48}, "mean_basin_volumes_Å3": {"Sc": 17.1, "Mg": 27.4, "N": 15.1}, "electrons_outside_the_atoms_per_formula_unit": 0.13}, "structure": {"cell": {"a": 5.567, "b": 3.221, "c": 10.771, "beta": 100.17}, "sites": [["Sc", "1a", 0, 0, 0], ["Sc", "1a", 0.149, 0, 0.4948], ["Sc", "1a", 0.4136, 0, 0.2331], ["Sc", "1a", 0.5745, 0, 0.7363], ["Sc", "1b", 0.5076, 0.5, 0.0032], ["Sc", "1b", 0.9181, 0.5, 0.2316], ["Mg", "1b", 0.0824, 0.5, 0.7449], ["Mg", "1b", 0.6445, 0.5, 0.487], ["N", "1a", 0.7115, 0, 0.1169], ["N", "1b", 0.2067, 0.5, 0.1114]], "relaxed_in": "r²SCAN", "starting_structure": "a calculated one from the Alexandria database"}, "ground_state": {"method": "r²SCAN", "program": "our DFT code", "energy_above_hull_meV_per_atom": 61, "magnetic_order": "ferrimagnetic", "kind_of_order_is_decided_in_this_method": false}, "notes_on_the_results": {"notes": ["The density has maxima away from the nuclei, whose 0.13 electrons per formula unit belong to no atom.", "The remaining notes are on the crystal's structure and ground state.", "The crystal lies 61 meV per atom above another structure of this formula, one from Alexandria in space group Pm-3m.", "The magnetic order is undecided, since the lowest states are too close to rank with confidence. DFT often gives a metal weak moments that the real one lacks, so this one's may not be real."]}, "run_times": {"this_property": ["Our DFT code, r²SCAN single point with Bader charges, with its SCF unconverged (20 atoms, 256 k-points, spin-polarised): 11 min on 16 vCPUs (AMD EPYC).", "Our DFT code, r²SCAN single point with Bader charges (20 atoms, 256 k-points, spin-polarised): 7.2 min on 32 vCPUs (AMD EPYC).", "Together these used 6.7 vCPU-hours."]}}